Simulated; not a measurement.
{"formula": "Ag2Ga2Te3Se", "space_group": "C2", "property": "surface energy and band edges", "of": {"face": "(1 1 -1)", "terminations": ["Te, with AgGa at 0.12 Å beneath it as cut", "AgTe, with GaTe at 0.17 Å beneath it as cut"]}, "method": {"name": "r²SCAN+rVV10 on a slab, with HSE06 for the band edges that are marked so", "program": "dft", "known_error": "In our tests on ten faces, ionisation energies were on average 0.4 eV off in HSE06 and 0.8 in r²SCAN, and up to 1.1 and 1.7 too low (MgO), and seven faces' affinities 0.3 and 0.4 eV off on average, and up to 0.9 and 1.2; the surface energy is untested."}, "notes": ["The cut breaks 3.9 Ga–Te (2.62 to 2.63 Å), 1.9 Ag–Se (2.65 Å) and 1.9 Ag–Te (2.76 Å) bonds per nm², for the two new faces together.", "The slab's two sides differ, so its energy and stress are their means, and any pair of numbers is in the order of the terminations.", "The slab is bare and stoichiometric. A learned potential (PET-OMat) chose its cut and starting positions, from which r²SCAN+rVV10 relaxed it, with its middle held. A reconstruction may have been missed.", "The remaining notes are on the crystal's structure and ground state.", "r²SCAN+rVV10 puts Cu's and Ag's filled d levels too high, so such a compound's gap is typically 0.6 to 1.1 eV too narrow, and can close.", "With spin–orbit coupling a gap in r²SCAN+rVV10 is usually too narrow, so it needn't be nearer the real one than the gap without."], "caution": "Some of these results are doubtful; see the notes after them.", "structure": {"cell": {"a": 13.197, "b": 6.291, "c": 6.198, "beta": 117.02}, "sites": [["Ag", "4c", 0.1179, 0, 0.857], ["Ga", "4c", 0.1218, 0.4778, 0.3822], ["Te", "2a", 0, 0.7118, 0], ["Te", "4c", 0.2499, 0.7345, 0.7341], ["Se", "2b", 0, 0.2663, 0.5]], "relaxed_in": "r²SCAN+rVV10", "starting_structure": "a calculated one from the Open Quantum Materials Database", "slab": {"atoms": 40, "thickness_A": 22.1, "surface_cell": {"a": 7.31, "b": 7.4, "gamma": 106.2}}}, "values": {"mean_surface_energy_J_per_m2": 0.41, "ionisation_energy_eV": [5.27, 5.19], "electron_affinity_eV": [4.5, 4.41], "ionisation_energy_hse06_eV": [5.54, 5.47], "electron_affinity_hse06_eV": [4.28, 4.21], "mean_tensile_surface_stress_averaged_over_directions_N_per_m": 0.7, "outer_atoms_move_out_from_slab_middle_A": [{"Te": 0.47}, {"Te": 0.53, "Ag": -0.77}]}, "ground_state": {"method": "r²SCAN+rVV10", "program": "dft", "energy_above_hull_meV_per_atom": 9, "magnetic_order": "none"}, "notes_on_the_results": {"notes": ["Relaxing moves Ag atoms by up to 1.0 Å, so the values are of a face that has rearranged, and may no longer end as it was cut.", "The values leave out spin–orbit coupling, which takes the crystal's gap from 0.77 to 0.63 eV, and can move both band edges.", "Another cut of this face gives 0.41 J/m², as the mean of its two sides."]}, "run_times": {"this_property": ["The learned potential PET-OMat, first guess at the structure, which DFT may not use (8 atoms): 9 s on 4 vCPUs (AMD EPYC).", "The learned potential PET-OMat, screening and relaxations of candidate slabs, 3 runs (at most 128 atoms): from 65 s (1 face) to 4.7 min (15 faces) on 16 vCPUs (AMD EPYC), summing to 7.1 min.", "r²SCAN+rVV10 single point, 11 runs (cell with vacuum): from 20 s (24 atoms, 9 k-points) to 68 s (40 atoms, 16 k-points) on 16 vCPUs (AMD EPYC), summing to 6.9 min.", "r²SCAN+rVV10 single point, 10 runs: from 20 s (8 atoms, 140 k-points) to 3.5 min (40 atoms, 16 k-points, cell with vacuum) on 4 vCPUs, summing to 16 min.", "r²SCAN+rVV10 single point, 2 runs (32 atoms, 20 k-points, cell with vacuum): 4 to 5 s each on one H100 GPU.", "r²SCAN+rVV10 relaxation in a fixed cell, 2 runs (24 atoms, 16 k-points, cell with vacuum, 6 steps): 5 to 6 s each on one H100 GPU.", "r²SCAN+rVV10 relaxation in a fixed cell, 6 runs (cell with vacuum): from 50 s (24 atoms, 16 k-points, 4 steps) to 92 s (40 atoms, 12 k-points, 6 steps) on 16 vCPUs (AMD EPYC), summing to 7.1 min.", "r²SCAN+rVV10 relaxation in a fixed cell, 2 runs (24 atoms, 12 k-points, cell with vacuum): 2.8 min (6 steps) and 4.3 min (5 steps) on 4 vCPUs (Intel Xeon).", "r²SCAN+rVV10 single point with band energies, 5 runs (bands at 20 k-points, cell with vacuum): from 69 s (32 atoms, 20 k-points) to 2.1 min (40 atoms, 16 k-points) on 16 vCPUs (AMD EPYC), summing to 8.5 min.", "r²SCAN+rVV10 single point with band energies (8 atoms, 75 k-points, bands at 1 k-point): 8 s on 4 vCPUs (AMD EPYC 9R45).", "HSE06 single point with band energies (8 atoms, 75 k-points, bands at 1 k-point): 36 s on 16 vCPUs (AMD EPYC).", "HSE06 single point, 6 runs: from 1.7 min (8 atoms, 75 k-points) to 22 min (24 atoms, 9 k-points, cell with vacuum) on 16 vCPUs (AMD EPYC), summing to 80 min.", "Together these used 31 vCPU-hours and 20 s of an H100.", "These runs were for 5 cuts of its faces together."]}}